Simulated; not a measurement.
{"material": "perovskite BaTiO₃ with 3 Sn for Ti in 8 formula units, with its cations in a quasi-random order, stress-free", "wanted": "its permittivity, soft modes and gap, as a capacitor's dielectric", "series": ["perovskite BaTiO₃ with 3 M for Ti in 8 formula units, with its cations in a quasi-random order, stress-free: M changes", "perovskite ATiO₃ with 3 Sn for Ti in 8 formula units, with its cations in a quasi-random order, stress-free: A changes", "perovskite BaTiO₃ with n times 1 Sn for Ti, with its cations in a quasi-random order, stress-free: the share changes"], "method": "Plane-wave PAW DFT in VASP 6.6.1 (a patched build, r10), at 0 K and without spin, in a neutral periodic cell, Ba₈Ti₅Sn₃O₂₄. It has a cutoff of 600 eV, mostly the GW potentials, a correction for Pulay stress, and 8 k-points, moved a quarter of a step off Γ. Its cations' order is the one in that cell whose pair correlations are nearest to a random alloy's. The learned potential PET-MAD searched for distortions from 34 shaken starts, and PBEsol relaxed its lowest 3 minima and went on from the lowest. As the cell repeats, its added Sn atoms form endless sheets of sites under 4 Å apart. Each functional relaxed the atoms and the lattice itself, and went on downhill wherever a vibration at Γ was unstable, alone or with a strain, whose stiffness was taken from the learned potential. So only distortions with this cell's period were tried. Force constants are by central differences: along all 117 directions in PBEsol, and along the soft and polar ones (17 in r²SCAN+rVV10 and 15 in the LDA) in the others, with PBEsol's between the rest. Optical permittivities and Born charges are by perturbation theory, which VASP doesn't have for meta-GGAs. So each permittivity that is labelled r²SCAN+rVV10 has that functional's structure and forces, but PBEsol's optical part and Born charges on that structure. For fields of 1 MV/cm, the atoms are relaxed at fixed strain under the field's forces on their zero-field Born charges, with the symmetry that the field leaves. Gaps are on a finer mesh through Γ. A hybrid's is for the r²SCAN+rVV10 structure, as PBEsol's gap there plus the hybrid's change from it on a coarse mesh. The dielectric-dependent hybrid is PBE0 with its share of exact exchange set to 1 over PBEsol's mean optical permittivity there.", "definitions": "Permittivities are relative and at fixed strain, for one domain with classical ions at 0 K, and have no part from moving walls, hopping defects or carriers. a, b and c are the conventional axes of the ideal perovskite structure, as this cell deforms them. Where it shears them, values along a, b and c are along the three perpendicular directions that lie nearest to them. A mean is a third of the trace. A numerical range is for every force constant being 0.1 eV/Å² stiffer or softer, and a permittivity is given as over a value where a direction that carries a dipole is too flat to resolve. The permittivity between two fields is the change in electric displacement over the change in field, each applied to the relaxed cell. An axis's soft mode is the lowest transverse vibration that gives at least a tenth of the ions' permittivity along it, or else the one that gives most. Where several give about a tenth, a slight change in the forces can change which that is. A negative frequency is an imaginary one. A polar distortion is one that allows a polarisation which the ions on their ideal sites wouldn't, and may be only a dopant's off-centring. Shifts are from the nearest ideal sites, less the anions' mean shift. Their polarisation has no part from the electrons, and includes that of the atoms that move around a dopant or vacancy, which isn't ferroelectricity. Space groups hold within 0.012 Å, and coordinations are Hoppe's effective ones. A cell's framework is the bonds of the cations on Ti's sites, up to 1.3 times each one's mean length. The cell counts as its phase while it keeps most of the ideal framework's bonds, gains few others, and keeps roughly its shape, so it may be tilted, distorted, or rebuilt around a dopant.", "known_errors": ["Against measurements, where the first method is judged by marks that were set beforehand. In these checks alone, a cell with any polar distortion counts as having a 1/ε of 0, since none of the measured crystals is ferroelectric.", "1/ε of titanates and KTaO₃ at room temperature, in r²SCAN+rVV10, PBEsol and the LDA: 5 values are off by a mean 46%, 61% and 32%, or with signs −43%, −61% and −12% (mark 20%). That misses. Scored again afterwards, with each polar cell's own permittivity: 5 values are off by a mean 36%, 42% and 32%, or with signs −33%, −41% and −12%.", "1/ε of rutile, titanates and BaZrO₃ under 50 K, in r²SCAN+rVV10, PBEsol and the LDA: 6 values are off by a mean 32%, 49% and 31%, or with signs −27%, −49% and −2.7% (mark 20%). That misses.", "1/ε between undoped oxides or their axes, in r²SCAN+rVV10, PBEsol and the LDA: 20 changes are off by 23%, 24% and 26% of their mean size (mark 50%); the sign is right in 20, 20 and 20 of 20 (mark 80%). That passes. Scored again afterwards, with each polar cell's own permittivity: 20 changes are off by 24%, 26% and 26% of their mean size; the sign is right in 20, 19 and 20 of 20.", "1/ε with doping or alloying, in rutile, perovskites and MgO, where Al in rutile has only a sign, in r²SCAN+rVV10, PBEsol and the LDA: 7 changes are off by 132%, 122% and 136% of their mean size (mark 50%); the sign is right in 8, 5 and 7 of 10 (mark 80%). That misses. Scored again afterwards, with each polar cell's own permittivity: 7 changes are off by 62%, 72% and 63% of their mean size; the sign is right in 8, 6 and 7 of 10.", "Whether a crystal, alloy or strained film is ferroelectric when cold, in r²SCAN+rVV10, PBEsol and the LDA: it's right in 17, 15 and 17 of 19 (mark 80%). That passes.", "SrTiO₃'s permittivity between ±1 MV/cm at room temperature, from a fit that is probably extrapolated, and which of two directions in rutile a field lowers more, in r²SCAN+rVV10, PBEsol and the LDA: 1 value is off by 39%, 54% and 17%, or with signs 39%, 54% and 17% (mark 30%); the sign is right in 1, 1 and 1 of 1 (mark 100%). That misses.", "Undoped oxides' soft modes at room temperature, in r²SCAN+rVV10, PBEsol and the LDA: 11 values are off by a mean 17%, 27% and 15%, or with signs −14%, −27% and −9% (mark 15%). That misses.", "Undoped oxides' lattice constants at room temperature, in r²SCAN+rVV10, PBEsol and the LDA: 12 values are off by a mean 0.2%, 0.3% and 1.2%, or with signs −0.2%, −0.3% and −1.2% (mark 0.5%). That passes.", "Undoped oxides' optical permittivity, which for the first method is PBEsol's on its structure, in r²SCAN+rVV10, PBEsol and the LDA: 7 values are off by a mean 15%, 16% and 15%, or with signs 15%, 16% and 15% (mark 10%). That misses.", "Undoped oxides' gaps, mostly optical ones, in HSE06, the dielectric-dependent hybrid, r²SCAN+rVV10, PBEsol and the LDA: 18 values are off by a mean 8%, 6%, 29%, 42% and 40%, or with signs −2.6%, 3.0%, −29%, −42% and −40% (mark 10%); 11 changes are off by 38%, 20%, 38%, 48% and 43% of their mean size (mark 50%); the sign is right in 10, 11, 10, 9 and 10 of 11 (mark 80%). That passes.", "A ferroelectric cell's permittivity is that of one frozen domain. So a dopant or strain that makes it more polar can lower it here, and yet raise it at room temperature, by bringing the Curie point nearer. No such permittivity has a check against measurements.", "A finer k-mesh moved a soft mode's force constant by up to 0.1 eV/Å² in rutile, anatase and SrTiO₃, which is about 3% of a permittivity of 100, and 30% of one of 1,000. Equivalent axes can differ by as much. Four cases were repeated whole on finer meshes, which moved their gaps by under 1%.", "In the first 63 repeats in Quantum ESPRESSO, with other potentials, PBEsol's 1/ε differed by a median 3%. Soft crystals differed more: KTaO₃'s permittivity was about 330 here and 2,500 there, and BaO's 109 and 75.", "A doped cell is one arrangement, and not an average over them. So the arrangement, and the cell's shape, can decide the sign of a change, and of a trend with the share.", "The learned potential slightly favours polar forms. Of the first 135 cells that were searched again from another seed, two ended lower, by 1 and 4 meV per formula unit. "], "doubts": ["Some of these results are doubtful; see the notes after them."], "static_permittivity_along_a_b_c": {"r²SCAN+rVV10": [29.0, 29.0, 29.4], "PBEsol": [32.1, 32.1, 33.1], "LDA": [36.4, 36.4, 35.3]}, "mean_static_permittivity": {"r²SCAN+rVV10": 29.2, "PBEsol": 32.5, "LDA": 36.1}, "principal_static_permittivities": {"r²SCAN+rVV10": [24.7, 29.9, 32.9], "PBEsol": [27.7, 33.6, 36.0], "LDA": [30.5, 36.1, 41.6]}, "optical_permittivity_along_a_b_c": {"PBEsol on the r²SCAN+rVV10 structure": [5.3, 5.3, 5.35], "PBEsol": [5.3, 5.3, 5.36], "LDA": [5.37, 5.37, 5.38]}, "along c (the most polarisable axis in PBEsol)": {"static_permittivity's_numerical_range": {"r²SCAN+rVV10": [29.0, 29.8], "PBEsol": [32.6, 33.7], "LDA": [34.7, 36.0]}, "permittivity_between_fields_of_±1_MV_per_cm": {"r²SCAN+rVV10": 29.7, "PBEsol": 33.5, "LDA": 38.5}, "polarisation_gained_in_each_field_uC_per_cm2": {"r²SCAN+rVV10": [2.63, 2.45], "PBEsol": [3.01, 2.76], "LDA": [3.78, 2.86]}, "energy_stored_in_each_field_J_per_cm3": {"r²SCAN+rVV10": [1.34, 1.21], "PBEsol": [1.53, 1.36], "LDA": [2.08, 1.4]}}, "soft_mode_along_a_b_c_per_cm": {"r²SCAN+rVV10": [255, 255, 239], "PBEsol": [245, 245, 141], "LDA": [224, 224, 147]}, "its_share_of_the_ions'_permittivity": {"r²SCAN+rVV10": [0.28, 0.28, 0.25], "PBEsol": [0.23, 0.23, 0.14], "LDA": [0.27, 0.27, 0.12]}, "the_cell's_lowest_and_highest_optical_vibration_per_cm": {"PBEsol": [92, 770]}, "gap_eV": {"r²SCAN+rVV10": 3.04, "PBEsol": 2.65, "LDA": 2.48, "HSE06": 4.21, "dielectric-dependent hybrid": 4.38}, "dielectric-dependent_hybrid's_share_of_exact_exchange": 0.188, "space_group": {"r²SCAN+rVV10": "Cm, with a polar distortion", "PBEsol": "Cm, with a polar distortion", "LDA": "Cm, with a polar distortion"}, "a_b_c_A": {"r²SCAN+rVV10": [4.062, 4.062, 4.031], "PBEsol": [4.054, 4.054, 4.022], "LDA": [4.011, 4.011, 3.988]}, "angles_deg": {"r²SCAN+rVV10": [90.0, 90.0, 89.8], "PBEsol": [90.0, 90.0, 89.8], "LDA": [90.0, 90.0, 89.9]}, "volume_per_formula_unit_A3": {"r²SCAN+rVV10": 66.5, "PBEsol": 66.1, "LDA": 64.18}, "mean_polar_shift_of_Ti_along_a_b_c_A": {"r²SCAN+rVV10": [-0.104, -0.104, -0.048], "PBEsol": [-0.104, -0.104, -0.048], "LDA": [-0.086, -0.086, -0.04]}, "polarisation_of_the_ions'_shifts_by_formal_charges_uC_per_cm2": {"r²SCAN+rVV10": 13.6, "PBEsol": 14.0, "LDA": 11.8}, "mean_angle_at_the_anions_that_join_octahedra_deg": {"r²SCAN+rVV10": 175.0, "PBEsol": 174.9, "LDA": 175.7}, "what_explains_them_in_r²SCAN+rVV10": {"by_element": {"Ba": {"mean_bond_A": 2.863, "shortest_bond_A": 2.787, "coordination": 11.9, "largest_shift_A": 0.09, "mean_PBEsol_born_charge_along_a_b_c_e": [2.8, 2.8, 2.78]}, "Sn": {"mean_bond_A": 2.058, "shortest_bond_A": 2.024, "coordination": 6.0, "largest_shift_A": 0.04, "mean_PBEsol_born_charge_along_a_b_c_e": [4.71, 4.71, 5.17]}, "Ti": {"mean_bond_A": 1.946, "shortest_bond_A": 1.851, "coordination": 5.1, "largest_shift_A": 0.19, "mean_PBEsol_born_charge_along_a_b_c_e": [5.78, 5.78, 5.85]}, "O": {"largest_shift_A": 0.08, "mean_PBEsol_born_charge_along_a_b_c_e": [-2.73, -2.73, -2.79]}}, "framework's_bonds": {"ideal": 48, "lost": 0, "new": 0}, "valence_edge": {"over_the_mean_potential_at_the_oxygen_cores_eV": 122.0, "elements'_shares": {"O": 0.99}}, "conduction_edge": {"over_the_mean_potential_at_the_oxygen_cores_eV": 125.05, "elements'_shares": {"Ti": 0.86, "O": 0.13}}}, "changes": {"from": "perovskite BaTiO₃, stress-free", "1000 over the mean static permittivity": {"r²SCAN+rVV10": 13.8, "PBEsol": 12.9, "LDA": 16.5, "methods_agree_on_the_sign": "yes"}, "the permittivity between fields of ±1 MV/cm along the most polarisable axis": {"r²SCAN+rVV10": -23.7, "PBEsol": -32.9, "LDA": -220.5, "methods_agree_on_the_sign": "yes"}, "the gap, in eV": {"r²SCAN+rVV10": 0.29, "PBEsol": 0.33, "LDA": 0.35, "HSE06": 0.34, "dielectric-dependent hybrid": 0.5, "methods_agree_on_the_sign": "yes"}}, "r²SCAN+rVV10_structure": {"cell_A": [[8.123, 0.012, 0.002], [0.012, 8.123, 0.002], [0.002, 0.002, 8.062]], "fractional_positions": {"Ba": "0.9989 0.9966 0.9949; 0.9996 0.9958 0.5030; 0.9993 0.4993 0.9939; 0.9993 0.4993 0.5032; 0.4964 0.9964 0.9957; 0.4953 0.9953 0.5028; 0.4966 0.4989 0.9949; 0.4958 0.4996 0.5030", "Sn": "0.2501 0.2497 0.2501; 0.7502 0.2502 0.2497; 0.7497 0.7501 0.2501", "Ti": "0.2377 0.2379 0.7501; 0.2492 0.7492 0.2373; 0.2391 0.7391 0.7400; 0.7367 0.2367 0.7492; 0.7379 0.7377 0.7501", "O": "0.2531 0.2528 0.9926; 0.0009 0.2500 0.2500; 0.2497 0.9935 0.2519; 0.2530 0.2525 0.5082; 0.0102 0.2522 0.7499; 0.2527 0.0074 0.7520; 0.2519 0.7519 0.0056; 0.0073 0.7499 0.2518; 0.2499 0.5073 0.2518; 0.2520 0.7520 0.5101; 0.0094 0.7529 0.7520; 0.2529 0.5094 0.7520; 0.7530 0.2530 0.9917; 0.5000 0.2500 0.2501; 0.7500 0.0000 0.2501; 0.7532 0.2532 0.5078; 0.5086 0.2522 0.7498; 0.7522 0.0086 0.7498; 0.7528 0.7531 0.9926; 0.4935 0.7497 0.2519; 0.7500 0.5009 0.2500; 0.7525 0.7530 0.5082; 0.5074 0.7527 0.7520; 0.7522 0.5102 0.7499"}}, "notes_on_the_results": {"doubts": ["In PBEsol and the LDA the cell is polar, so its permittivity may be a frozen ferroelectric's, and far from that at room temperature."]}, "run_times": ["a search with the learned potential PET-MAD, 3 runs (20 to 40 atoms): 73 to 150 s each on 16 vCPUs (AMD EPYC).", "PBEsol relaxation in VASP, 4 runs (40 atoms): 301 to 634 s each on 32 vCPUs (AMD EPYC).", "PBEsol forces on displaced atoms in VASP, 8 runs (40 atoms): 1,317 to 2,627 s each on 32 vCPUs (AMD EPYC, Intel Xeon).", "r²SCAN+rVV10 relaxation in VASP (40 atoms): 2,869 s on 32 vCPUs (Intel Xeon).", "PBEsol permittivity and Born charges by perturbation theory in VASP, 2 runs (40 atoms): 3,428 to 5,421 s each on 32 vCPUs (AMD EPYC, Intel Xeon).", "r²SCAN+rVV10 forces on displaced atoms in VASP, 6 runs (40 atoms): 1,022 to 1,901 s each on 32 vCPUs (AMD EPYC, Intel Xeon).", "r²SCAN+rVV10 relaxation under constant forces in VASP, 2 runs (40 atoms): 1,597 to 1,900 s each on 32 vCPUs (AMD EPYC).", "r²SCAN+rVV10 levels on a fine mesh in VASP (40 atoms): 1,074 s on 32 vCPUs (AMD EPYC).", "PBEsol relaxation under constant forces in VASP, 2 runs (40 atoms): 571 to 574 s each on 32 vCPUs (AMD EPYC).", "PBEsol levels on a fine mesh in VASP, 2 runs (40 atoms): 707 to 1,054 s each on 32 vCPUs (AMD EPYC).", "LDA relaxation in VASP (40 atoms): 458 s on 32 vCPUs (AMD EPYC).", "LDA forces on displaced atoms in VASP, 4 runs (40 atoms): 225 to 1,034 s each on 32 vCPUs (AMD EPYC, Intel Xeon).", "LDA permittivity and Born charges by perturbation theory in VASP (40 atoms): 2,780 s on 32 vCPUs (Intel Xeon).", "LDA relaxation under constant forces in VASP, 2 runs (40 atoms): 521 to 634 s each on 32 vCPUs (AMD EPYC).", "LDA levels on a fine mesh in VASP (40 atoms): 680 s on 32 vCPUs (AMD EPYC).", "HSE06 single point in VASP, 3 runs (20 to 40 atoms): 410 to 1,431 s each on 32 vCPUs (AMD EPYC).", "dielectric-dependent hybrid single point in VASP (40 atoms): 873 s on 32 vCPUs (Intel Xeon).", "PBEsol relaxation in VASP, 7 runs (20 atoms): 140 to 409 s each on 16 vCPUs (AMD EPYC, Intel Xeon).", "PBEsol forces on displaced atoms in VASP, 4 runs (20 atoms): 578 to 845 s each on 16 vCPUs (AMD EPYC).", "r²SCAN+rVV10 relaxation in VASP, 2 runs (20 atoms): 628 to 1,662 s each on 16 vCPUs (AMD EPYC).", "PBEsol permittivity and Born charges by perturbation theory in VASP, 2 runs (20 atoms): 1,086 to 1,120 s each on 16 vCPUs (AMD EPYC, Intel Xeon).", "r²SCAN+rVV10 forces on displaced atoms in VASP, 4 runs (20 atoms): 716 to 1,218 s each on 16 vCPUs (AMD EPYC).", "LDA relaxation in VASP, 2 runs (20 atoms): 174 to 349 s each on 16 vCPUs (AMD EPYC, Intel Xeon).", "LDA forces on displaced atoms in VASP, 2 runs (20 atoms): 438 to 547 s each on 16 vCPUs (AMD EPYC).", "PBEsol levels on a fine mesh in VASP, 2 runs (20 atoms): 127 to 291 s each on 16 vCPUs (AMD EPYC, Intel Xeon)."]}